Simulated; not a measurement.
{"formula": "Sc2Cu6Al", "space_group": "P-3m1", "property": "plasma frequency and Fermi velocity", "method": {"name": "r²SCAN", "program": "The DFT code and BoltzTraP2 26.3.1", "known_error": "In our tests on 28 metals, its plasma frequencies missed the measured ones by 13% in the median and were mostly too high, most of all in the magnets Fe and FeSn, at 1.7 and 2.6 times the measured."}, "notes": ["BoltzTraP2 interpolated the bands from 1150 irreducible k-points. The sums over the Fermi surface are at 300 K, without spin–orbit coupling. The plasma frequency is Drude's, unscreened. All electrons are taken to have one mean free path λ, which isn't calculated. Correlations that make electrons heavier are left out."], "structure": {"cell": {"a": 5.174, "c": 5.61}, "sites": [["Sc", "2d", "1/3", "2/3", 0.146], ["Cu", "6i", 0.1765, 0.8235, 0.6645], ["Al", "1a", 0, 0, 0]], "relaxed_in": "r²SCAN", "starting_structure": "a calculated one from the Alexandria database"}, "values": {"plasma_frequency_eV": 4.34, "rms_fermi_velocity_1e5_m_per_s": 4.87, "resistivity_times_mean_free_path_1e-16_ohm_m2": 14.4, "lowest_plasma_frequency_eV": 4.2, "highest_plasma_frequency_eV": 4.61, "resistivity_times_mean_free_path_along_best_axis_1e-16_ohm_m2": 13.0, "resistivity_times_mean_free_path_along_worst_axis_1e-16_ohm_m2": 15.3}, "ground_state": {"method": "r²SCAN", "program": "dft", "energy_above_hull_meV_per_atom": 74, "magnetic_order": "none"}, "notes_on_the_results": {"notes": ["The plasma frequency is 4.20 eV in the ab plane and 4.61 along c, with a root mean square of 4.34. On their own k-mesh, these sums have 0.44 states per eV and atom at the Fermi level.", "The resistivity times λ is 15.3 × 10⁻¹⁶ Ω m² in the ab plane and 13.0 along c, with a harmonic mean of 14.4.", "The remaining notes are on the crystal's structure and ground state.", "The crystal's relaxation began in space group C2/m with 9 atoms in the primitive cell, and ended within 0.03 Å of the higher symmetry of space group P-3m1."]}, "run_times": {"this_property": ["r²SCAN single point with band energies, 6 runs (9 atoms, 384 k-points): from 8 s (bands at 320 k-points) to 48 s (bands at 575 k-points) on 16 vCPUs, summing to 2.7 min.", "BoltzTraP2, band interpolation and Boltzmann transport, 3 runs (9 atoms, 5 bands): from 6 s (164 irreducible k-points) to 9 s (1,150 irreducible k-points) on 4 vCPUs (Intel Xeon), summing to 22 s.", "Together these used 44 vCPU-minutes."]}}